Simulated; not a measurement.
{"formula": "V2O3", "space_group": "C2/c", "property": "dielectric response", "method": {"name": "r²SCAN+U (U = 1 eV on V) finite displacements for the vibrations and the Born charges, by forces and Berry phases, and HSE06 perturbation theory for the electronic permittivity, at 0 K, in its magnetic order and averaged over that order's domains", "program": "dft", "known_error": "In our tests of this method on magnetic insulators in which HSE06 gave a value, most of them with a U, the electronic permittivity was typically 5% from the measured one (12 crystals, whose mean errors reached 10%), and the static one typically 7% (15, many measured at room temperature, whose mean errors reached 21%)."}, "notes": ["Perturbation theory here doesn't take r²SCAN with spin, so the electronic permittivity is HSE06's, on the same structure.", "The indices and the reflectance, at normal incidence, hold well below the gap and above the vibrations, and the polarisability is by Clausius and Mossotti's relation. A single permittivity is a mean over directions, and the single index and the reflectance follow from the mean electronic permittivity. The principal indices are listed lowest first, and the birefringence is their spread.", "Tensors have x along a and y in the plane of a and b, and a Born tensor is that of the atom at its site's listed position, with a row for each direction of the field. An element's sites are numbered in the structure's order.", "The listed frequencies are harmonic, at Γ and transverse, with each degenerate set given once. Stability away from Γ wasn't calculated.", "The remaining notes are on the crystal's structure and ground state.", "In our tests on oxides, the gap in r²SCAN with a U missed measured ones by 0.5 eV on average, and was about as often too wide as too narrow.", "r²SCAN+U can choose the wrong magnetic order, or give one to a crystal that really has none."], "caution": "Some of these results are doubtful; see the notes after them.", "structure": {"cell": {"a": 8.631, "b": 5.074, "c": 5.545, "beta": 123.34}, "sites": [["V", "8f", 0.0955, 0.2469, 0.0482], ["O", "4e", 0, 0.0696, 0.25], ["O", "8f", 0.1527, 0.4, 0.7579]], "relaxed_in": "r²SCAN+U (U = 1 eV on V)", "starting_structure": "a measured one from the Crystallography Open Database"}, "values": {"static_permittivity": 14.3, "electronic_permittivity": 5.69, "ionic_permittivity": 8.61, "refractive_index": 2.39, "principal_refractive_indices": [2.314, 2.386, 2.454], "birefringence": 0.14, "reflectance_below_the_gap": 0.168, "electronic_polarisability_Å3_per_formula_unit": 7.39, "static_permittivity_tensor": [[16.7, 0, -0.6], [0, 10.8, 0], [-0.6, 0, 15.4]], "electronic_permittivity_tensor": [[6.01, 0, 0.06], [0, 5.36, 0], [0.06, 0, 5.71]], "born_charges_e": [{"site": "V", "mean": 3.59, "tensor": [[3.97, -0.2, -0.23], [0.11, 3.23, -0.08], [-0.15, -0.61, 3.57]]}, {"site": "O1", "mean": -2.46, "tensor": [[-2.27, 0, 0.96], [0, -2.35, 0], [1.45, 0, -2.77]]}, {"site": "O2", "mean": -2.36, "tensor": [[-2.84, -0.09, -0.26], [-0.16, -2.05, 0.55], [-0.57, 0.71, -2.19]]}], "infrared_active_frequencies_cm-1": [269, 291, 334, 346, 372, 425, 457, 471, 490, 554, 562, 614], "permittivity_that_each_adds": [0.06, 0.02, 1.18, 1.74, 0.15, 0.02, 1.68, 1.31, 1.49, 0.13, 0.82, 0.01], "other_optical_frequencies_cm-1": [221, 233, 257, 285, 293, 338, 342, 345, 416, 457, 459, 512, 573, 595, 651], "highest_polar_longitudinal_frequency_cm-1": 767}, "ground_state": {"method": "r²SCAN+U", "program": "dft", "energy_above_hull_meV_per_atom": 0, "magnetic_order": "antiferromagnetic", "kind_of_order_is_decided_in_this_method": false}, "notes_on_the_results": {"notes": ["Of the 8.61 that the ions add to the mean permittivity, 1.74 comes from the vibration at 346 cm⁻¹ (kinetic energy 79% O and 21% V), 1.68 from that at 457 cm⁻¹ (86% O and 14% V) and 1.49 from that at 490 cm⁻¹ (71% O and 29% V). The lowest vibration that adds 0.1 or more is at 334 cm⁻¹ (81% O and 19% V), and adds 1.18. The polar vibrations' mean frequency, weighted by what each adds and taken over inverse squares, is 415 cm⁻¹.", "The lowest optical vibration's kinetic energy is 97% V, and the highest one's 100% O.", "Where the gap without exact exchange is narrow or closed, as it is here, HSE06's electronic permittivity can be far off.", "Whether it has a gap depends on its magnetic state, since it is a metal in at least one other that was tried.", "The structure's symmetry forbids piezoelectricity.", "For comparison, the crystal was relaxed again and calculated wholly in PBEsol, with a U of 2.4 eV on V. Its volume there is 1.0% smaller. That gives a mean electronic permittivity of 8.71 and a static one of 17.2, with the lowest vibration at 213 cm⁻¹. That relaxation, and any run in PBEsol with phonons or Berry phases, count in this record's times, but not in its values.", "The remaining notes are on the crystal's structure and ground state.", "The magnetic order is undecided, since the states that were compared may fill their orbitals differently.", "Against the structure on which the magnetic orders were first compared, the lowest one's relaxation strains the crystal by up to 2.5% and shifts atoms by up to 0.07 Å."]}, "run_times": {"this_property": ["r²SCAN+U finite-difference Γ-point phonons with their ground state (20 atoms, 108 k-points, spin-polarised): 36 min on 16 vCPUs (AMD EPYC).", "r²SCAN+U single point with Berry-phase polarisation, 31 runs (20 atoms, 280 k-points, spin-polarised): 3.0 to 6.9 min each on 16 vCPUs, summing to 2.2 h.", "HSE06 single point (20 atoms, 48 k-points, spin-polarised): 14 min on 16 vCPUs (AMD EPYC).", "HSE06 DFPT permittivity and Born charges with their ground state (20 atoms, 48 k-points, spin-polarised): 2.1 h on 32 vCPUs (Intel Xeon).", "PBEsol+U single point, 4 runs (20 atoms, spin-polarised): from 4 s (36 k-points, light settings) to 56 s (48 k-points) on 4 vCPUs, summing to 87 s.", "PBEsol+U single point, 2 runs (20 atoms, spin-polarised): 21 s (200 k-points) and 23 s (256 k-points) on 16 vCPUs (AMD EPYC).", "PBEsol+U search for the lowest filling of the orbitals, 2 runs (20 atoms, 18 k-points, spin-polarised, light settings): 4 to 72 s each on 4 vCPUs.", "PBEsol+U relaxation (20 atoms, 96 k-points, spin-polarised, 10 steps): 95 s on 16 vCPUs (AMD EPYC).", "PBEsol+U single point with band energies, 2 runs (20 atoms, 200 k-points, spin-polarised): 13 s (bands at 33 k-points) and 22 s (bands at 194 k-points) on 16 vCPUs (AMD EPYC).", "PBEsol+U DFPT Γ-point phonons, permittivity and Born charges with their ground state (20 atoms, 120 k-points, 640-point k-mesh for the field's response in a reduced basis, spin-polarised): 37 min on 32 vCPUs (Intel Xeon).", "Together these used 136 vCPU-hours."]}}